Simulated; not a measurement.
{"formula": "Pd4Cu2Zn3", "space_group": "P-3m1", "property": "orbital make-up of the electronic states", "method": {"name": "r²SCAN, with Löwdin's projections of the states", "program": "our DFT code", "known_error": "In our tests on 61 crystals, our DFT code and VASP agreed within 0.05 eV on a centre and 1 point on a share nine times in ten, but another choice of orbitals often changes a share by 10 to 60% of itself, and typically moves a centre by 0.1 eV, or by 0.3 for an early metal's d and 0.7 for a metal's p."}, "notes": ["Our DFT code projects the states on free atoms' orbitals, made orthogonal by Löwdin's method, and our own script averages over energy, so counts and shares are approximate.", "A shell's centre is the mean energy of the middle 80% of its filled states, over all its element's atoms, and its marks are the means around their 10% and 90% points. Its count includes its share of the bonds, so a formally empty shell has one too.", "In our tests against measurement (in arXiv:1505.05245 and arXiv:2007.11150), r²SCAN put the d states of Zn and Cd 1.6 to 3.2 eV too high.", "Energies are from the Fermi level, and states are counted down to −12 eV, or −17 for Zn 3d. A shell may have gaps between its marks, so its centre is a mean and needn't be a level. Weight in a distant band can pull a mark far out, and the centre too.", "Densities of states are of both spins, and are converged to about 5%, except beside narrow peaks and in dips. Those at the Fermi level are averaged over about 0.1 eV, so beside a steep edge they take in its tail."], "caution": "Some of these results are doubtful; see the notes after them.", "values": {"filled_shells": {"Pd 4d": {"electrons_per_atom": 9.5, "centre_eV": -2.98, "lower_mark_eV": -5.0, "upper_mark_eV": -1.3}, "Cu 3d": {"electrons_per_atom": 9.8, "centre_eV": -2.44, "lower_mark_eV": -4.0, "upper_mark_eV": -1.3}, "Zn 3d": {"electrons_per_atom": 10.0, "centre_eV": -7.34, "lower_mark_eV": -7.8, "upper_mark_eV": -6.6}}, "states_at_the_fermi_level_per_eV_per_atom": 0.25, "mean_states_per_eV_per_atom_in_ranges_from_the_fermi_level": {"−1.5 to 0 eV": 0.8, "−0.3 to 0 eV": 0.28, "0 to 0.3 eV": 0.22, "0 to 1.5 eV": 0.26}, "shares_at_the_fermi_level_percent": {"Pd 4d": 27, "Cu 3d": 11, "Zn 3d": 1, "the rest": 61}, "states_at_the_fermi_level_per_eV_per_atom_of_its_element": {"Pd 4d": 0.15, "Cu 3d": 0.13, "Zn 3d": 0.007}}, "structure": {"cell": {"a": 4.232, "c": 7.875}, "sites": [["Pd", "2c", 0, 0, 0.3262], ["Pd", "2d", "1/3", "2/3", 0.1076], ["Cu", "2d", "1/3", "2/3", 0.7725], ["Zn", "1a", 0, 0, 0], ["Zn", "2d", "1/3", "2/3", 0.4423]], "relaxed_in": "r²SCAN", "starting_structure": "a calculated one from the Alexandria database"}, "ground_state": {"method": "r²SCAN", "program": "our DFT code", "energy_above_hull_meV_per_atom": 78, "magnetic_order": "none"}, "notes_on_the_results": {"notes": ["Within 1.5 eV of the Fermi level the density of states, per eV and atom and averaged over about 0.1 eV, is highest (2.03) at −1.25 eV. It stays above half of that from −2.63 to −1.02 eV, which reaches beyond those 1.5 eV. Within 1.5 eV of the Fermi level it is lowest (0.20) at +0.45 eV.", "The rest of the states lies in shells that aren't named, such as most elements' outer s, or in no orbital, as between the atoms. At the Fermi level it is so large that the named shells are a poor description. Most metals' empty p shells aren't projected on, so their neighbours' counts and shares take in part of that weight."]}, "run_times": {"this_property": ["Our DFT code, r²SCAN single point with density of states (9 atoms, 500 k-points, 2,916-point k-mesh for the density of states): 18 s on 16 vCPUs (Intel Xeon)."]}}